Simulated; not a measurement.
{"formula": "GdAlO3", "space_group": "Pnma", "property": "formation and cohesive energy", "units": {"formation energy": "eV per atom", "cohesive energy": "eV per atom"}, "notes": ["The measured volume is a single paper's, mostly at room temperature, and other papers' can differ from it by 1 or 2%.", "These energies are for 0 K, without zero-point motion, and without spin–orbit coupling unless their method names it.", "The starting structure is a measured one from the Crystallography Open Database, with 20 atoms in the primitive cell.", "Each ground state has the lowest of a few collinear magnetic orders, which needn't be the real crystal's.", "A method without structure_from relaxed the crystal itself. Its time sums all of its runs on this crystal, with any search of magnetic orders. A method with structure_from starts from that ground state, whose runs its time leaves out, and so does one with relaxed_again_from, which then relaxes the crystal by its own method. Runs on elements and free atoms, which many crystals share, are mostly left out too. Machines differ, so like runs' times can differ severalfold. K-points are counted before symmetry."], "calculated": {"the local density approximation": [{"method": "LDA", "program": "our DFT code", "notes": ["Its PAW files were made for PBE, and in tests two programs' LDA formation energies typically differed by 0.01 eV per atom, and by 0.02 in oxides."], "values": {"formation energy": -3.689}, "volume_above_measured_percent": -3.7, "magnetic_order": "antiferromagnetic", "vCPU_hours": 1.1, "longest_run": "Our DFT code, LDA single point (20 atoms, 200 k-points, spin-polarised): 1.9 min on 4 vCPUs (Intel Xeon)", "notes_on_the_results": {"notes": ["Its formation energy is from hcp Gd (space group P6_3/mmc, antiferromagnetic in LDA, unlike the real metal), fcc Al (space group Fm-3m) and O₂ molecules."]}}], "GGAs": [{"method": "BLYP", "program": "our DFT code", "values": {"formation energy": -3.39}, "volume_above_measured_percent": 5.5, "magnetic_order": "antiferromagnetic", "vCPU_hours": 1.2, "longest_run": "Our DFT code, BLYP single point (40 atoms, 18 k-points, spin-polarised, light settings): 47 s on 4 vCPUs (Intel Xeon)", "notes_on_the_results": {"notes": ["Its formation energy is from hcp Gd (space group P6_3/mmc, antiferromagnetic in BLYP, unlike the real metal), fcc Al (space group Fm-3m) and O₂ molecules."]}}, {"method": "PBE", "program": "our DFT code", "values": {"formation energy": -3.248}, "volume_above_measured_percent": 2.6, "magnetic_order": "antiferromagnetic", "vCPU_hours": 1.0, "longest_run": "Our DFT code, PBE single point (40 atoms, 16 k-points, spin-polarised, light settings): 44 s on 4 vCPUs (Intel Xeon)", "notes_on_the_results": {"notes": ["Its formation energy is from hcp Gd (space group P6_3/mmc, antiferromagnetic in PBE, unlike the real metal), fcc Al (space group Fm-3m) and O₂ molecules."]}}, {"method": "PBEsol", "program": "our DFT code", "values": {"formation energy": -3.378}, "volume_above_measured_percent": -0.7, "magnetic_order": "antiferromagnetic", "vCPU_hours": 1.4, "longest_run": "Our DFT code, PBEsol single point (20 atoms, 200 k-points, spin-polarised): 86 s on 4 vCPUs (Intel Xeon)", "notes_on_the_results": {"notes": ["Its formation energy is from hcp Gd (space group P6_3/mmc, antiferromagnetic in PBEsol, unlike the real metal), fcc Al (space group Fm-3m) and O₂ molecules."]}}, {"method": "revPBE", "program": "our DFT code", "values": {"formation energy": -3.069}, "volume_above_measured_percent": 4.6, "magnetic_order": "antiferromagnetic", "vCPU_hours": 1.5, "longest_run": "Our DFT code, revPBE single point (40 atoms, 18 k-points, spin-polarised, light settings): 57 s on 4 vCPUs (Intel Xeon)"}, {"method": "RPBE", "program": "our DFT code", "values": {"formation energy": -3.045}, "volume_above_measured_percent": 5.3, "magnetic_order": "antiferromagnetic", "vCPU_hours": 1.4, "longest_run": "Our DFT code, RPBE single point (40 atoms, 18 k-points, spin-polarised, light settings): 71 s on 4 vCPUs (Intel Xeon)"}], "GGAs with dispersion forces": [{"method": "BEEF-vdW", "program": "VASP 6.6.1", "values": {"formation energy": -3.296}, "volume_above_measured_percent": 3.5, "magnetic_order": "antiferromagnetic", "notes_on_the_results": {"notes": ["Its formation energy is from hcp Gd (space group P6_3/mmc, antiferromagnetic in BEEF-vdW, unlike the real metal), fcc Al (space group Fm-3m) and O₂ molecules."]}}, {"method": "optB86b-vdW", "program": "VASP 6.6.1", "values": {"formation energy": -3.514}, "volume_above_measured_percent": 0.7, "magnetic_order": "antiferromagnetic", "notes_on_the_results": {"notes": ["Its formation energy is from hcp Gd (space group P6_3/mmc, antiferromagnetic in optB86b-vdW, unlike the real metal), fcc Al (space group Fm-3m) and O₂ molecules."]}}, {"method": "optB88-vdW", "program": "VASP 6.6.1", "values": {"formation energy": -3.602}, "volume_above_measured_percent": 1.6, "magnetic_order": "antiferromagnetic", "notes_on_the_results": {"notes": ["Its formation energy is from hcp Gd (space group P6_3/mmc, antiferromagnetic in optB88-vdW, unlike the real metal), fcc Al (space group Fm-3m) and O₂ molecules."]}}, {"method": "PBE+D3", "program": "our DFT code", "values": {"formation energy": -3.368}, "volume_above_measured_percent": 0.3, "magnetic_order": "antiferromagnetic", "vCPU_hours": 1.4, "longest_run": "Our DFT code, PBE+D3 single point (20 atoms, 200 k-points, spin-polarised): 2.3 min on 4 vCPUs (Intel Xeon)", "notes_on_the_results": {"notes": ["Its formation energy is from hcp Gd (space group P6_3/mmc, antiferromagnetic in PBE+D3, unlike the real metal), fcc Al (space group Fm-3m) and O₂ molecules."]}}, {"method": "rev-vdW-DF2", "program": "VASP 6.6.1", "values": {"formation energy": -3.496}, "volume_above_measured_percent": 0.9, "magnetic_order": "antiferromagnetic", "notes_on_the_results": {"notes": ["Its formation energy is from hcp Gd (space group P6_3/mmc, antiferromagnetic in rev-vdW-DF2, unlike the real metal), fcc Al (space group Fm-3m) and O₂ molecules."]}}, {"method": "revPBE+D3", "program": "our DFT code", "values": {"formation energy": -3.303}, "volume_above_measured_percent": 0.0, "magnetic_order": "antiferromagnetic", "vCPU_hours": 1.3, "longest_run": "Our DFT code, revPBE+D3 single point (20 atoms, 200 k-points, spin-polarised): 1.8 min on 4 vCPUs (Intel Xeon)", "notes_on_the_results": {"notes": ["Its formation energy is from hcp Gd (space group P6_3/mmc, antiferromagnetic in revPBE+D3, unlike the real metal), fcc Al (space group Fm-3m) and O₂ molecules."]}}, {"method": "rVV10", "program": "VASP 6.6.1", "values": {"formation energy": -3.486}, "volume_above_measured_percent": 3.6, "magnetic_order": "antiferromagnetic", "notes_on_the_results": {"notes": ["Its formation energy is from hcp Gd (space group P6_3/mmc, antiferromagnetic in rVV10, unlike the real metal), fcc Al (space group Fm-3m) and O₂ molecules."]}}, {"method": "vdW-DF-cx", "program": "VASP 6.6.1", "values": {"formation energy": -3.467}, "volume_above_measured_percent": 0.0, "magnetic_order": "antiferromagnetic", "notes_on_the_results": {"notes": ["Its formation energy is from hcp Gd (space group P6_3/mmc, antiferromagnetic in vdW-DF-cx, unlike the real metal), fcc Al (space group Fm-3m) and O₂ molecules."]}}, {"method": "vdW-DF2", "program": "VASP 6.6.1", "values": {"formation energy": -3.592}, "volume_above_measured_percent": 7.2, "magnetic_order": "antiferromagnetic", "notes_on_the_results": {"notes": ["Its formation energy is from hcp Gd (space group P6_3/mmc, antiferromagnetic in vdW-DF2, unlike the real metal), fcc Al (space group Fm-3m) and O₂ molecules."]}}, {"method": "vdW-DF3-opt2", "program": "VASP 6.6.1", "values": {"formation energy": -3.535}, "volume_above_measured_percent": 0.5, "magnetic_order": "antiferromagnetic", "notes_on_the_results": {"notes": ["Its formation energy is from hcp Gd (space group P6_3/mmc, antiferromagnetic in vdW-DF3-opt2, unlike the real metal), fcc Al (space group Fm-3m) and O₂ molecules."]}}], "meta-GGAs": [{"method": "LAK", "program": "VASP 6.6.1", "values": {"formation energy": -3.527}, "volume_above_measured_percent": 1.7, "magnetic_order": "antiferromagnetic"}, {"method": "r²SCAN", "program": "our DFT code", "values": {"formation energy": -3.579, "cohesive energy": 6.81}, "volume_above_measured_percent": -0.2, "magnetic_order": "antiferromagnetic", "vCPU_hours": 2.2, "longest_run": "Our DFT code, r²SCAN single point (20 atoms, 36 k-points, spin-polarised, light settings): 79 s on 4 vCPUs (Intel Xeon)"}, {"method": "r²SCAN", "program": "VASP 6.6.1", "values": {"formation energy": -3.594, "cohesive energy": 6.8}, "volume_above_measured_percent": -0.3, "magnetic_order": "antiferromagnetic"}, {"method": "r²SCAN+D3", "program": "our DFT code", "values": {"formation energy": -3.64}, "volume_above_measured_percent": -1.2, "magnetic_order": "antiferromagnetic", "vCPU_hours": 2.2, "longest_run": "Our DFT code, r²SCAN+D3 single point with band energies (20 atoms, 200 k-points, bands at 81 k-points, spin-polarised): 81 s on 16 vCPUs (Intel Xeon)"}, {"method": "r²SCAN+D4", "program": "our DFT code", "values": {"formation energy": -3.642}, "volume_above_measured_percent": -0.9, "magnetic_order": "antiferromagnetic", "vCPU_hours": 2.7, "longest_run": "Our DFT code, r²SCAN+D4 single point (20 atoms, 200 k-points, spin-polarised): 91 s on 16 vCPUs (Intel Xeon)"}, {"method": "r²SCAN+rVV10", "program": "our DFT code", "values": {"formation energy": -3.657, "cohesive energy": 6.97}, "volume_above_measured_percent": -1.0, "magnetic_order": "antiferromagnetic", "vCPU_hours": 2.9, "longest_run": "Our DFT code, r²SCAN+rVV10 single point with band energies (20 atoms, 200 k-points, bands at 18 k-points, spin-polarised): 90 s on 16 vCPUs (AMD EPYC)"}], "hybrid functionals": [{"method": "B3LYP", "program": "our DFT code", "values": {"formation energy": -3.582}, "volume_above_measured_percent": 2.3, "magnetic_order": "antiferromagnetic", "vCPU_hours": 9.5, "longest_run": "Our DFT code, B3LYP relaxation (20 atoms, 3×3×3 k-mesh, spin-polarised, 6 steps): 8.0 min on 16 vCPUs (Intel Xeon)"}, {"method": "HSE06", "program": "our DFT code", "values": {"formation energy": -3.404}, "volume_above_measured_percent": -0.3, "magnetic_order": "antiferromagnetic", "vCPU_hours": 7.0, "longest_run": "Our DFT code, HSE06 relaxation (20 atoms, 3×3×3 k-mesh, spin-polarised, 6 steps): 5.0 min on 16 vCPUs (AMD EPYC)"}, {"method": "HSE06+D3", "program": "our DFT code", "values": {"formation energy": -3.54}, "volume_above_measured_percent": -3.1, "magnetic_order": "antiferromagnetic", "vCPU_hours": 10, "longest_run": "Our DFT code, HSE06+D3 relaxation (20 atoms, 3×3×3 k-mesh, spin-polarised, 6 steps): 16 min on 16 vCPUs (Intel Xeon)"}, {"method": "HSEsol", "program": "our DFT code", "values": {"formation energy": -3.528}, "volume_above_measured_percent": -2.4, "magnetic_order": "antiferromagnetic", "vCPU_hours": 6.6, "longest_run": "Our DFT code, HSEsol relaxation (20 atoms, 3×3×3 k-mesh, spin-polarised, 5 steps): 4.3 min on 16 vCPUs (AMD EPYC)"}, {"method": "PBE0", "program": "our DFT code", "values": {"formation energy": -3.424}, "volume_above_measured_percent": -0.3, "magnetic_order": "antiferromagnetic", "vCPU_hours": 7.2, "longest_run": "Our DFT code, PBE0 relaxation (20 atoms, 3×3×3 k-mesh, spin-polarised, 6 steps): 6.7 min on 16 vCPUs (AMD EPYC)"}, {"method": "r²SCAN0", "program": "our DFT code", "values": {"formation energy": -3.638}, "volume_above_measured_percent": -1.7, "magnetic_order": "antiferromagnetic", "vCPU_hours": 7.2, "longest_run": "Our DFT code, r²SCAN0 relaxation (20 atoms, 3×3×3 k-mesh, spin-polarised, 6 steps): 5.2 min on 16 vCPUs (AMD EPYC)", "notes_on_the_results": {"notes": ["Its formation energy is from hcp Gd (space group P6_3/mmc, antiferromagnetic in the lowest state that our search found in r²SCAN0, unlike the real metal), fcc Al (space group Fm-3m) and O₂ molecules."]}}, {"method": "r²SCANh", "program": "our DFT code", "values": {"formation energy": -3.603}, "volume_above_measured_percent": -0.7, "magnetic_order": "antiferromagnetic", "vCPU_hours": 6.3, "longest_run": "Our DFT code, r²SCANh relaxation (20 atoms, 3×3×3 k-mesh, spin-polarised, 4 steps): 5.4 min on 16 vCPUs (Intel Xeon)"}]}, "without_a_value": [{"methods": ["AM05 in VASP"], "why": "It ran, and gave no value of this that we count. Its report says: Elemental O couldn't be calculated in AM05, so there is no formation energy."}, {"methods": ["SCAN in VASP"], "why": "Our set-up doesn't run it."}, {"methods": ["revTPSS in VASP"], "why": "Our set-up doesn't run it."}, {"methods": ["MS2 in VASP"], "why": "Our set-up doesn't run it."}, {"methods": ["OFR2 in VASP"], "why": "Our set-up doesn't run it."}]}